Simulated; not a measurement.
{"formula": "K2Mg(SO4)2·2H2O", "space_group": "P-1", "property": "spin–orbit splittings at the band edges", "method": {"name": "r²SCAN with spin–orbit coupling", "program": "dft", "known_error": "In our tests on 11 semiconductors with no atom heavier than tellurium, r²SCAN's split-off energies were typically 5% under the measured ones (in Carrier and Wei, arXiv:cond-mat/0403409), while its gaps are usually too narrow, and its spin splittings have had only one test against measurement (Sakano et al., arXiv:1205.3005)."}, "notes": ["The bands, and so the gap, were made self-consistent with spin–orbit coupling, with no atom moved.", "The crystal has an inversion, which with time reversal keeps every level twofold, so no band's spins are split.", "Coordinates of k are in the reciprocal axes of the conventional cell.", "The remaining notes are on the crystal's structure and ground state.", "The gap in r²SCAN is typically 20 to 30% too narrow, by our tests."], "values": {"r²SCAN_gap_without_the_coupling_eV": 6.14, "r²SCAN_gap_with_the_coupling_eV": 6.14, "valence_top_at": "near k = (0, 0.17, −0.33)", "conduction_bottom_at": "Γ", "valence_spin_splitting_meV": 0, "valence_spin_splitting_coefficient_α_eV_Å": 0, "conduction_spin_splitting_meV": 0, "conduction_spin_splitting_coefficient_α_eV_Å": 0}, "structure": {"cell": {"a": 5.414, "b": 6.414, "c": 7.433, "alpha": 112.66, "beta": 93.9, "gamma": 110.63}, "sites": [["K", "2i", 0.3475, 0.7143, 0.2508], ["Mg", "1a", 0, 0, 0], ["H", "2i", 0.0823, 0.1503, 0.7051], ["H", "2i", 0.0841, 0.142, 0.3897], ["S", "2i", 0.3293, 0.6604, 0.7683], ["O", "2i", 0.0335, 0.9872, 0.2693], ["O", "2i", 0.1316, 0.7112, 0.8912], ["O", "2i", 0.2211, 0.3868, 0.6464], ["O", "2i", 0.3665, 0.787, 0.6401], ["O", "2i", 0.4096, 0.2624, 0.0921]], "relaxed_in": "r²SCAN", "starting_structure": "a calculated one from the Open Quantum Materials Database"}, "ground_state": {"method": "r²SCAN", "program": "dft", "energy_above_hull_meV_per_atom": 6, "magnetic_order": "none"}, "notes_on_the_results": {"notes": ["Without the coupling, neither edge is a threefold level that lies clear of the other bands, so no split-off energy is given."]}, "run_times": {"this_property": ["r²SCAN+SOC single point with band energies (19 atoms, 60 k-points, with a search for the band edges over many further k-points): 19 s on 16 vCPUs (Intel Xeon)."]}}